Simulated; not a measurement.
{"formula": "Na2Ca2US6", "space_group": "C2/m", "property": "electric field gradients and quadrupole couplings", "method": {"name": "r²SCAN+rVV10", "program": "our DFT code", "known_error": "In our tests on 74 crystals, 83 quadrupole couplings of various elements lay typically 10% from the measured ones, and within 25% four times in five, though small ones can be far off."}, "notes": ["The gradients are for atoms at rest. Vzz is the tensor's principal value of largest size. A coupling is the size of eQVzz/h, for the isotope's tabulated quadrupole moment Q (Stone, IAEA, INDC(NDS)-0833, 2021). A site's number counts its element's sites in the structure's order. The gradients are calculated with harder PAW data than usual, which can change the gradients at elements other than U by about a tenth.", "Spin–orbit coupling is left out, which can move the gradients at and beside U. In our tests it moved some heavy elements' by next to nothing, and Bi's in Bi₂Se₃ by over half.", "The remaining notes are on the crystal's structure and ground state.", "The gap in r²SCAN+rVV10 is typically 20 to 30% too narrow, by our tests.", "With spin–orbit coupling a gap in r²SCAN+rVV10 is usually too narrow, so it needn't be nearer the real one than the gap without."], "caution": "Some of these results are doubtful; see the notes after them.", "structure": {"cell": {"a": 6.969, "b": 11.788, "c": 6.889, "beta": 109.86}, "sites": [["Na", "4g", 0, 0.1735, 0], ["Ca", "4h", 0, 0.3353, 0.5], ["U", "2c", 0, 0, 0.5], ["S", "4i", 0.2254, 0, 0.2757], ["S", "8j", 0.2286, 0.1547, 0.7268]], "relaxed_in": "r²SCAN+rVV10", "starting_structure": "a calculated one from the Alexandria database"}, "values": {"sites": {"Na": {"Vzz_1e21_V_per_m2": -0.33, "asymmetry": 0.25, "isotope": "23Na", "quadrupole_coupling_size_MHz": 0.829, "highest_NQR_line_MHz": 0.419}, "Ca": {"Vzz_1e21_V_per_m2": 1.12, "asymmetry": 0.18, "isotope": "43Ca", "quadrupole_coupling_size_MHz": 1.11, "highest_NQR_line_MHz": 0.236}, "U": {"Vzz_1e21_V_per_m2": 5.64, "asymmetry": 0.16, "Vzz_axis": "at 51° to its shortest bond (to S)"}, "S1": {"Vzz_1e21_V_per_m2": 0.73, "asymmetry": 0.62, "isotope": "33S", "quadrupole_coupling_size_MHz": 1.22, "highest_NQR_line_MHz": 0.649}, "S2": {"Vzz_1e21_V_per_m2": 1.25, "asymmetry": 0.84, "isotope": "33S", "quadrupole_coupling_size_MHz": 2.09, "highest_NQR_line_MHz": 1.16}}}, "ground_state": {"method": "r²SCAN+rVV10", "program": "our DFT code", "energy_above_hull_meV_per_atom": 71, "magnetic_order": "none"}, "repeats": [{"of": "a calculation of field gradients", "report": ["Electric field gradients at U, by VASP in r²SCAN+rVV10, for the crystal at rest. Vzz is the tensor's principal value of largest size, in 10²¹ V/m², and η its asymmetry. Every atom is held where it was in our DFT code's calculation of the field gradients.", "U: Vzz = +5.52 at 51° to its shortest bond (to S) and η = 0.18.", "Vzz at other sites: Na −0.33, Ca +1.10, S1 +0.65, S2 +1.06 (with η = 0.86, so of unsure sign).", "Spin–orbit coupling is left out, which can move the gradients at and beside U.", "In our tests in r²SCAN, gradients of over 10²¹ V/m² differed between the two codes by 2.5% in the median, and by 14% or more at one site in ten. At U, our DFT code's come from harder PAW data than its usual ones.", "The number of sites follows from the structure, which the repeat holds, so it isn't checked."]}], "notes_on_the_results": {"notes": ["Where the asymmetry is near 1, Vzz's sign and axis say little."]}, "run_times": {"this_property": ["Our DFT code, r²SCAN+rVV10 single point with electric field gradients (11 atoms, 160 k-points, 800 eV cutoff): 23 s on 16 vCPUs (AMD EPYC)."]}}